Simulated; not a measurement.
{"formula": "Sr2Ta2O7", "space_group": "C2/m", "property": "band gap under pressure", "method": {"name": "r²SCAN, from cells of slightly less and more volume with the shape and atoms relaxed, at 0 K", "program": "dft", "known_error": "In our tests of r²SCAN on nine mostly stiff crystals without moments, the gap's dE/d ln V was on average 1.0 eV from the measured one and its dE/dP 7 meV per GPa, though a soft crystal's error per GPa can be many times that."}, "notes": ["The slopes leave out spin–orbit coupling, which can change them.", "The remaining notes are on the crystal's structure and ground state.", "In a wide-gap oxide of Ti, V, Nb, Ta, Mo or W, the gap in r²SCAN is typically 0 to 15% below the measured edge of absorption, by our tests."], "caution": "Some of these results are doubtful; see the notes after them.", "values": {"gap_slope_with_pressure_meV_per_GPa": null, "gap_slope_with_log_volume_eV": null, "least_direct_gap_slope_with_log_volume_eV": -1.44, "hydrostatic_bulk_modulus_GPa": 87.8}, "structure": {"cell": {"a": 6.824, "b": 10.348, "c": 5.676, "beta": 101.97}, "sites": [["Sr", "4g", 0, 0.3138, 0], ["Ta", "4i", 0.2509, 0, 0.3928], ["O", "2c", 0, 0, 0.5], ["O", "4i", 0.4347, 0, 0.6979], ["O", "8j", 0.2231, 0.1491, 0.213]], "relaxed_in": "r²SCAN", "starting_structure": "a calculated one from the Alexandria database"}, "ground_state": {"method": "r²SCAN", "program": "dft", "energy_above_hull_meV_per_atom": 109, "band_gap_eV": 5.09, "band_gap_with_spin_orbit_eV": 5.03, "magnetic_order": "none"}, "notes_on_the_results": {"notes": ["With 2% less and more volume (steps of 0.02 in ln V), and the shape and atoms relaxed, the pressure changes by +1.83 and −1.68 GPa, which is a bulk modulus of 87.8 GPa. Each 1% of volume changes a by 0.16%, b by 0.45% and c by 0.39%, and the angles too.", "The r²SCAN gap changes by +25 meV when squeezed and by −37 meV when stretched. Those make no single slope, as the bottom of the conduction bands moves to another k-point when stretched. The squeezed side alone gives a dE/d ln V of −1.23 eV and the stretched side −1.84, and neither counts as a result.", "The least direct gap changes by +29 meV when squeezed and by −28 meV when stretched, so its dE/d ln V is −1.44 eV and its dE/dP is 16.4 meV per GPa.", "The remaining notes are on the crystal's structure and ground state.", "The crystal lies 109 meV per atom above another structure of this formula, one from the Materials Project in space group Cmc2_1."]}, "run_times": {"this_property": ["r²SCAN relaxation in a fixed cell, 9 runs (11 atoms, 216 k-points): from 10 s (4 steps) to 17 s (5 steps) on 16 vCPUs (AMD EPYC), summing to 2.0 min.", "r²SCAN single point with band energies, 3 runs (11 atoms, 48 k-points, bands at 50 k-points): 12 to 13 s each on 4 vCPUs (AMD EPYC), summing to 37 s.", "Together these used 35 vCPU-minutes."]}}